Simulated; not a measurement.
{"formula": "Ba2Cu2CoAmO7", "space_group": "Pmm2", "property": "plasma frequency and Fermi velocity", "method": {"name": "r²SCAN+U (U = 3 eV on Cu and 2.3 eV on Co)", "program": "The DFT code and BoltzTraP2 26.3.1", "known_error": "In our tests on 28 metals, its plasma frequencies missed the measured ones by 13% in the median and were mostly too high, most of all in the magnets Fe and FeSn, at 1.7 and 2.6 times the measured."}, "notes": ["BoltzTraP2 interpolated the bands from 9264 irreducible k-points. The sums over the Fermi surface are at 300 K, without spin–orbit coupling. The plasma frequency is Drude's, unscreened. All electrons are taken to have one mean free path λ, which isn't calculated. Correlations that make electrons heavier are left out.", "In reality an actinide's 5f bands are much changed by spin–orbit coupling and by correlation, which are left out, so these figures are only a rough guide wherever those bands reach the Fermi level.", "These figures depend on the U, and this method can leave a real Mott insulator metallic.", "These are the figures of the magnetic order that is given, and can change much with that order.", "The remaining notes are on the crystal's structure and ground state.", "Nearly all the compounds of Am from which the hull is built are copies of like elements' compounds, so a missing competing phase is likelier than usual.", "A partly filled 5f shell has several states in r²SCAN, and a calculation can end in one that is up to 0.1 eV per atom above the lowest, with another gap and another ranking of the magnetic orders. An order of the 5f electrons can distort a crystal far more here than it really does: in our tests it strained a cubic one by 3.5%. In our tests against measurement, r²SCAN bound trivalent americium too weakly, by about 0.8 eV for each Am atom, and tetravalent by 0.4. So it can make americium divalent where it really isn't.", "The ground state's moments on americium are the spins alone, without the orbital moments that spin–orbit coupling brings. In trivalent americium, the usual kind, the orbital moment cancels the spin, so americium may really have no moment.", "r²SCAN puts the filled 5f levels of americium too high and the empty ones too low, which can close a gap.", "r²SCAN+U can choose the wrong magnetic order, or give one to a crystal that really has none."], "caution": "Some of these results are doubtful; see the notes after them.", "values": {"plasma_frequency_eV": 1.13, "rms_fermi_velocity_1e5_m_per_s": 2.44, "resistivity_times_mean_free_path_1e-16_ohm_m2": 119, "lowest_plasma_frequency_eV": 0.07, "highest_plasma_frequency_eV": 1.96, "resistivity_times_mean_free_path_along_best_axis_1e-16_ohm_m2": 40.1, "resistivity_times_mean_free_path_along_worst_axis_1e-16_ohm_m2": null}, "structure": {"cell": {"a": 3.92, "b": 11.684, "c": 3.868}, "sites": [["Ba", "2g", 0, 0.1814, 0], ["Cu", "2h", 0.5, 0.3523, 0.4993], ["Co", "1c", 0.5, 0, 0.5007], ["Am", "1b", 0, 0.5, 0.0062], ["O", "1a", 0, 0, 0.5019], ["O", "2g", 0, 0.3782, 0.5052], ["O", "2h", 0.5, 0.1567, 0.4999], ["O", "2h", 0.5, 0.375, 0.0019]], "relaxed_in": "r²SCAN+U (U = 3 eV on Cu and 2.3 eV on Co)", "starting_structure": "a guess, made by putting other elements into another crystal's structure, with its cell estimated from like compounds, by learned potentials and a fit to DFT's volumes"}, "ground_state": {"method": "r²SCAN+U", "program": "dft", "energy_above_hull_meV_per_atom": 58, "magnetic_order": "antiferromagnetic", "kind_of_order_is_decided_in_this_method": false}, "notes_on_the_results": {"notes": ["The plasma frequency is 1.96 eV along a, 0.15 along b and 0.07 along c, with a root mean square of 1.13. On their own k-mesh, these sums have 0.11 states per eV and atom at the Fermi level.", "The resistivity times λ is 40.1 × 10⁻¹⁶ Ω m² along a, 4700 along b and 10000 along c, with a harmonic mean of 119. A product of over 999 isn't given as a value, since it is only rough, and the k-mesh's noise can make it far too low.", "These figures aren't quite converged: between the two densest k-meshes that were used, the lowest, the middle and the highest plasma frequency differ by 0.01, 0.01 and 0.11 eV, and their root mean square by 5%.", "A plasma frequency under 0.2 eV may be mostly the k-mesh's noise.", "Its free electrons move almost only along one direction. Such a metal often opens a gap by a Peierls distortion, which needs a larger cell or less symmetry than the relaxation allows.", "In this method it has few carriers, whose number rests on a slight overlap of the bands, so these figures are only rough.", "The remaining notes are on the crystal's structure and ground state.", "The crystal's structure is within 0.1 Å of space group Pmmm.", "The crystal's relaxation began in space group Pmmm with 13 atoms in the primitive cell, and didn't keep that symmetry.", "The magnetic order is undecided, since the lowest states are too close to rank with confidence.", "The crystal comes out as a metal with its U, which suits insulators: a U favours moments, and an order of charges or orbitals that would open a gap can be missed.", "Spin–orbit coupling takes the ground state's density of states at the Fermi level from 0.12 to 0.19 per eV per atom."]}, "run_times": {"this_property": ["r²SCAN+U single point with band energies, 47 runs (26 atoms, 384 k-points, spin-polarised): from 4.4 min (bands at 165 k-points) to 21 min (bands at 370 k-points) on 16 vCPUs, summing to 11 h.", "BoltzTraP2, band interpolation and Boltzmann transport, 4 runs (26 atoms, 12 bands): from 3 s (61 irreducible k-points) to 7 s (1,176 irreducible k-points) on 4 vCPUs (AMD EPYC), summing to 20 s.", "BoltzTraP2, band interpolation and Boltzmann transport, 2 runs (26 atoms, 12 bands): 26 s (3,290 irreducible k-points) and 3.9 min (9,264 irreducible k-points) on 32 vCPUs (AMD EPYC).", "Together these used 183 vCPU-hours."]}}